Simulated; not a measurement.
{"film": "amorphous In–Ga–Zn oxide (In:Ga:Zn = 1:4:1)", "defect": "one F in place of an O", "series": "F atoms in place of O in amorphous In–Ga–Zn oxide (In:Ga:Zn = 1:4:1), from site to site", "method": "Plane-wave PAW DFT in our DFT code, at the one k-point (¼, ¼, ¼) and at the film's own fixed lattice. r²SCAN found the structures, with the middle of a smooth cutoff at 330 eV in the searches and then at 540 eV. HSE06, DD-PBE0 and HISS are single points at those structures, at 510 eV. DD-PBE0 has 1/ε∞ = 0.294 of exact exchange, by the film's calculated ε∞, and HISS is a double range-separated hybrid. An even number of electrons was relaxed without spin, and then tested for a lower magnetic state in r²SCAN, but not in the hybrids. \"HSE06, relaxed\" is no single point, but has each structure converged again in HSE06. At each charge DFT relaxed starting structures about the site. Where a first round of those gave a form of the wanted sort, with an even number of electrons, a learned potential proposed more. The lowest form of that sort was taken, which needn't be the lowest in the cell. Where hops were searched, it then settled, step by step, into any lower minimum that it reaches with its charge kept, either over less than 0.2 eV or, if that minimum is no hop away, by a way no higher than its lowest hop. The film wasn't annealed about it. At +1 it's the ion F⁻ at the chosen O's site, or within 2.5 Å of it. At −1, r²SCAN searched for a form that traps two further electrons on metals, of which one lies within 4.2 Å of that site or of the ion. Where there is none, or the level (+1/−1) lies over the conduction edge, it's a shallow donor as far as this search shows, and any such trap is at most metastable. Its starts had the ion at or beside its site, so that form and level are for an ion that has had no time to diffuse away. Parting into a neutral vacancy and a distant ion is often lower, and is estimated apart, where both were calculated. That adds the vacancy's formation energy to that of the added ion that is its cell's lowest in r²SCAN, with no interaction or barrier. Charge 0 wasn't searched, since all three traps of one electron that we tested gave it to the band in a larger cell. A formation energy has the Fermi level at the same method's conduction edge, counts F from ½F₂ and O from ½O₂ at rest, and has Kumagai and Oba's correction for a charge's images. A level (q/q′) is the Fermi level at which those charges' lowest forms tie. Unless they say otherwise, levels are counted from the same method's conduction edge in the perfect cell, with its atoms at rest, so a positive one is in the band. The valence edge is that cell's highest filled level, and a level under it means that the holes would rather be in the band. Two charges' forms may lie at different places, and what is calculated from both then includes the energy of that move. The edges are from a 2×2×2 mesh through Γ. Electrons that spread over more than a quarter of the atoms are the band's, and give no value. Atoms' charges and spins, lengths and harmonic wavenumbers are r²SCAN's, the last with all but the defect's own atoms held. A free energy adds the ideal gases, those atoms' modes and an O₂'s spin states, less the chosen O's three modes for each O of the film that those atoms include or replace, and no other change in the film's vibrations or edges. To see whether the glass itself had relaxed, each of r²SCAN's forms was undone and relaxed, which can miss a gain. A form one hop away wasn't, and may include one. It's the end of a hop that was recorded, and others may end lower. In, Ga and Zn count as bonded to O, F or N within 2.65, 2.35 and 2.5 Å, and to Cl within 0.35 more. Two anions are bonded within 2.1 Å, or 2.3 with Cl. A metal's count of O leaves out an added O₂. Its bond to O is broken or made if it passes that length by 0.15 Å on both sides. Coordinates are in Å from the middle of the defect's anions, or from the O that has most of a lone hole, as are a form's distances to the chosen site and to other forms. The film's change leaves out any atom that is added or taken out, with its bonds.", "film's_making": "The film is modelled by 8 cubic, periodic and stoichiometric cells of 174 atoms, with no surface and no hydrogen of their own. A learned potential cooled each from a melt, at 10 K/ps from 1,900 to 700 K, at no pressure. r²SCAN relaxed the cells to zero pressure, though a cube keeps a shear stress of about 1 GPa, and aged them: it put a vacancy (neutral, and +2) or a proton at each O, or a hydride beside each metal atom, relaxed, undid that and relaxed again, and kept any form that was over 0.04 eV lower with no O–O or metal–metal bond. A wider search can still find lower ones. A sputtered or ALD film isn't made so, and its structure may differ.", "known_errors": "At 30 sites of ten such defects in three compositions, r²SCAN's search was repeated with up to twice the starts and other random shakes. Of their 55 forms, 51 kept their energy within 0.05 eV. The other four differed by 0.3 to 0.5 eV (20 to 35% of r²SCAN's mean gap), two each way, so a search can miss a lower form. The two that fell were among the five traps beside F or Cl, so the level (+1/−1) may well be too high, there by 0.15 eV. In cells four times as large, relaxed again in r²SCAN at the lower cutoff and with no new search, 55 formation energies moved by 0.13 eV, and 39 levels by 0.12 (root mean squares; both about 9% of that gap). Those of charged added O, of two holes and of two trapped electrons moved by up to 0.5. At the same structures, 16 r²SCAN levels differed in VASP by 0.04 eV, and 47 formation energies by 0.08 (root mean squares; 3 and 6% of that gap). From each method's conduction edge, 27 two-electron levels of added O, and of N, F or Cl in an O's place, lay on average 0.60 eV higher in r²SCAN than in the RPA with G₀W₀'s edge, and 0.42 higher in HSE06 (20 and 14% of G₀W₀'s gap). DD-PBE0's and HISS's differed from the RPA's by 2 and 4% of it (root mean squares).", "lab_check": "No energy or level of this defect in an amorphous film was compared with a measurement, so those and their trends with composition are unchecked. In crystals, the enthalpies of making ZnF₂ and GaF₃ from their metals' oxides and F₂, with O₂ given off, were compared with measured ones, at 298 K and with r²SCAN's harmonic modes. HSE06's were 2.5% off (0.05 eV for each F; a root mean square), within our bar of 0.2 eV, r²SCAN's and DD-PBE0's 3%, and HISS's 6%. In crystalline In₂O₃ and ZnO, r²SCAN's search found no form that traps further electrons. That agrees with measured films of In₂O₃ and (Mg,Zn)O, in which F is a shallow donor, though most of their F gives no carrier. HSE06's gap of amorphous InGaZnO₄ is 21% under measured ones, and DD-PBE0's and HISS's are 8 to 9% over.", "cell": {"atoms": "In12 Ga48 Zn12 O102", "side_Å": 12.91, "film's_density_g/cm³": 5.53}, "site": "cell 1, site 158 (InGa2), an O that was chosen at random, apart from its cell's others", "that_O_in_the_perfect_film": {"its_metals_(and_how_many_O_each_has)": "Ga at 1.83 Å (4 O), Ga at 1.87 Å (5 O), In at 2.25 Å (6 O)", "Bader_charge_e": -1.32, "electron's_potential_energy_over_the_mean_at_O_eV": 0.14, "atoms_within_3.5_Å_of_it_xyz": "O 0.00 0.00 0.00; Ga 1.74 0.35 -0.46; Ga -1.64 -0.34 -0.84; In -0.55 -0.13 2.18; O -2.13 -1.07 1.12; O 1.81 0.33 -2.31; O -0.59 2.90 0.33; O 0.97 1.30 2.50; O 2.86 -0.24 0.88; O 2.22 2.09 0.00; Ga 0.97 2.68 1.26; O -2.97 0.96 -0.28; O -1.82 0.55 -2.57; O -2.05 -2.08 -1.39; O 0.74 -1.68 2.68; O 0.78 -2.72 -1.77; Ga -2.28 2.37 0.75; O -2.09 1.40 2.36"}, "cell's_gap_eV": {"r²SCAN": 2.08, "HSE06": 3.2, "DD-PBE0": 4.34, "HISS": 4.18, "HSE06, relaxed": 3.25}, "calculated_static_permittivity_in_the_correction": 11.9, "charges": [{"charge": "+1", "starting_structures": "26", "it_is": "a fluoride ion", "its_anions": [{"atom": "F", "its_metals_(and_how_many_O_each_has)": "Ga at 1.98 Å (4 O), Ga at 2.15 Å (4 O)", "Bader_charge_e": -0.8}], "from_the_chosen_site_Å": 0.35, "film's_change": {"furthest_move": "Ga by 0.64 Å", "move_over_0.5_Å": "1 Ga", "bonds_made": "1 Ga–O"}, "atoms_within_3.5_Å_xyz": "F 0.00 0.00 0.00; Ga -1.87 -0.21 -0.61; Ga 2.10 0.22 -0.42; O -2.19 -0.85 1.31; O 1.57 0.48 -2.18; In -0.80 0.00 2.64; O 2.09 2.04 0.07; O 2.77 -0.13 1.24; O 0.57 -2.58 -1.57; O -0.70 2.95 0.53; Ga 0.90 2.63 1.38; O 0.78 1.34 2.71; O -2.00 0.71 -2.29; O -2.24 -1.95 -1.13; O -3.12 1.13 -0.01; Ga 1.42 -1.36 -2.70; O 0.51 -1.58 2.95; Ga 2.21 -1.54 2.23", "its_own_atoms'_wavenumbers_cm⁻¹": [327, 224, 182], "formation_energy_eV": {"r²SCAN": -0.53, "HSE06": -0.22, "DD-PBE0": 0.28, "HISS": 0.29, "HSE06, relaxed": -0.18}, "of_which_the_images'_correction_in_r²SCAN_eV": 0.12, "to_add_for_a_free_energy_eV": {"against": "1 bar of F₂ and 0.2 bar of O₂", "100 °C": -0.08, "250 °C": -0.11, "400 °C": -0.14}}, {"charge": "−1", "starting_structures": "47, of which 22 shared their charge with a band, or had no bond to hold it", "it_is": "a fluoride ion, with two electrons trapped near it", "its_anions": [{"atom": "F", "its_metals_(and_how_many_O_each_has)": "Ga at 1.89 Å (4 O), In at 2.34 Å (5 O)", "Bader_charge_e": -0.8}], "trapped_electrons": {"of_the_highest_filled_level": "Ga with 3 O has 21% (and gains 0.72 e), Ga with 3 O has 16% (and gains 0.53 e)", "closest_of_those_metals": "Ga–Ga at 2.50 Å, against 3.40 in the perfect film"}, "from_the_chosen_site_Å": 0.78, "film's_change": {"furthest_move": "O by 2.40 Å", "move_over_0.5_Å": "3 O, 2 Ga, 1 Zn and 1 In", "bonds_broken": "2 In–O, 2 Ga–O and 2 Zn–O", "bonds_made": "1 Ga–O and 3 Zn–O"}, "atoms_within_3.5_Å_xyz": "F 0.00 0.00 0.00; Ga 1.71 0.43 -0.68; In -1.15 0.15 2.04; O 2.58 0.10 0.92; O 1.15 0.75 -2.46; O 0.34 1.56 2.34; O 1.72 2.30 -0.23; O 0.20 -1.34 2.61; Ga 1.90 -1.26 1.94; O 0.13 -2.33 -1.93; Ga 0.44 2.86 1.02; O -2.71 -0.88 1.20; O 2.51 -1.30 -1.63; Ga 0.95 -1.06 -3.03; O -1.13 3.18 0.12", "its_own_atoms'_wavenumbers_cm⁻¹": [416, 248, 161], "trapped_electrons'_Kohn–Sham_level_from_the_conduction_edge_eV": {"r²SCAN": -1.19, "HSE06": -1.95, "DD-PBE0": -2.99, "HISS": -2.63}, "formation_energy_eV": {"r²SCAN": 1.12, "HSE06": 1.02, "DD-PBE0": 0.62, "HISS": 0.94}, "of_which_the_images'_correction_in_r²SCAN_eV": 0.05, "to_add_for_a_free_energy_eV": {"against": "1 bar of F₂ and 0.2 bar of O₂"}}], "between_the_charges'_forms_in_r²SCAN_Å": {"+1 and −1": 0.7}, "levels_from_the_conduction_edge_eV": {"(+1/−1)": {"r²SCAN": 0.82, "HSE06": 0.62, "DD-PBE0": 0.17, "HISS": 0.32}}, "stablest_of_these_charges_at_the_conduction_edge,_before_any_hop": {"r²SCAN": "+1", "HSE06": "+1", "DD-PBE0": "+1", "HISS": "+1"}, "those_methods_agree_on_it": true, "formation_energy_of_this_site's_bare_vacancy,_before_any_settling_elsewhere,_by_charge_eV": {"+2": {"r²SCAN": 4.5, "HSE06": 4.86, "DD-PBE0": 5.92, "HISS": 6.1, "HSE06, relaxed": 4.94}, "0": {"r²SCAN": 4.15, "HSE06": 4.01, "DD-PBE0": 4.12, "HISS": 4.49, "HSE06, relaxed": 4.01}}, "energy_of_filling_it_from_½F₂,_with_electrons_at_the_conduction_edge_eV": {"from charge 0 to +1": {"r²SCAN": -4.67, "HSE06": -4.24, "DD-PBE0": -3.84, "HISS": -4.2, "HSE06, relaxed": -4.19}, "from charge +2 to +1": {"r²SCAN": -5.03, "HSE06": -5.09, "DD-PBE0": -5.64, "HISS": -5.81, "HSE06, relaxed": -5.12}}, "if_it_parts_into_that_vacancy_and_a_distant_ion": {"added_ions_compared_in_this_cell": 2, "formation_energy_of_the_lowest_at_−1_eV": {"r²SCAN": -3.91, "HSE06": -3.94, "DD-PBE0": -4.5, "HISS": -4.68, "HSE06, relaxed": -3.98}, "its_sum_with_the_neutral_vacancy's_eV": {"r²SCAN": 0.23, "HSE06": 0.08, "DD-PBE0": -0.37, "HISS": -0.19, "HSE06, relaxed": 0.03}, "that_sum_over_the_searched_form_at_−1_eV": {"r²SCAN": -0.88, "HSE06": -0.94, "DD-PBE0": -1.0, "HISS": -1.13}, "level_(+1/−1)_with_that_sum,_from_the_conduction_edge_eV": {"r²SCAN": 0.38, "HSE06": 0.15, "DD-PBE0": -0.33, "HISS": -0.24, "HSE06, relaxed": 0.11}}, "notes": ["At charge −1, relaxing in HSE06 led to another structure, with a move of 1.0 Å, so that has no value.", "In r²SCAN, HSE06, DD-PBE0 and HISS it's a shallow donor here, unless the ion can leave its site behind, and this form at −1 is at most metastable."], "note_on_the_runs": "A run of rough relaxations has up to four, with the time of all and the steps of the longest.", "run_times": ["rough r²SCAN relaxations of a search, in our DFT code, 30 runs (174 atoms): 104 to 1,732 s each on 4 vCPUs (AMD EPYC, Intel Xeon).", "relaxations with a learned potential, and not DFT (174 atoms): 6 s on one shared H100.", "r²SCAN relaxation and single point, in our DFT code, 2 runs (174 atoms): 180 to 183 s each on 8 vCPUs (AMD EPYC).", "single points in HSE06, DD-PBE0, HISS, with the search for lower states, in our DFT code, 2 runs (174 atoms): 39 to 51 s each on one H100.", "HSE06 relaxation and single point, in our DFT code, 2 runs (174 atoms): 29 to 33 s each on one H100.", "r²SCAN force constants by finite differences, in our DFT code, 3 runs (174 atoms): 194 to 675 s each on 8 vCPUs (AMD EPYC, Intel Xeon).", "the molecule F₂ in each method, with its modes, in our DFT code (2 atoms): 341 s on 8 vCPUs (Intel Xeon).", "the molecule O₂ in each method, in our DFT code (2 atoms): 68 s on one H200.", "rough r²SCAN relaxations of a search, in our DFT code (174 atoms): 8 s on one H200.", "r²SCAN relaxation and single point, in our DFT code (174 atoms): 13 s on one H100.", "single points in HSE06, DD-PBE0, HISS, with the search for lower states, in our DFT code (174 atoms): 50 s on one H200.", "HSE06 relaxation and single point, in our DFT code (174 atoms): 20 s on one H200.", "single points in r²SCAN, HSE06, DD-PBE0, HISS, with the search for lower states, in our DFT code (174 atoms): 117 s on one H200.", "single points in HSE06, with the search for lower states, in our DFT code (174 atoms): 35 s on one H200."]}